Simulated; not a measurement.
{"material": "Cu₃Au(111) on LiTaO₃(11−20) (lithium niobate structure)", "family": "metal films on oxides and halides", "design": {"metal": "Cu3Au(111)", "substrate": "LiTaO3(11-20)"}, "interface": "Cu₃Au(111) on LiTaO₃(11−20) (lithium niobate structure)", "metal_structure": "L1₂", "model": "A clean film on a clean face, at 0 K. It is strained to a common cell with at least six of its atoms to a layer, and never to a smaller one or a multiple of that, even where the two lattices match, so it usually meets the face at many different sites. The work of adhesion is the work to part them, or twice the metal's surface energy if that is less. The contact angle follows from it by the Young–Dupré equation.", "method": "r²SCAN+rVV10 with PAW, in the DFT code. The learned potential PET-MAD searched for the face's reconstruction and the film's placing, and DFT relaxed the lowest that it found, with the ceramic's lower half held and the film's outer layers rigid. There is no dipole correction. The search had left different reconstructions on the slab's top and its underside, and the film was laid on each. The first is the top's, and the second is the underside's, copied to the top. The work is counted from the more stable interface, which is the first, to the lower of the two bare slabs and of the two free films. The structures, the distances and the work before the sides relax are that interface's. The ceramic's surface energy is that of a slab with the lower of those two reconstructions on both sides, by r²SCAN+rVV10, with its own PAW datasets and a smooth cutoff centred on 540 eV. Each material's crystal, the ceramic's surface energy and the metal's were calculated once beforehand, and aren't among this design's timed runs. The crystals are from the DFT code, and a surface energy whose method isn't given above is from the DFT code.", "check_against_measurements": {"summary": "The work of adhesion was compared with published wetting, mostly read at second hand (Harding 1970, Ogino 1973, Li 1992, Gladkikh 2015, and others). Nearly all is of liquid drops, whose works were divided by 0.78, the median ratio of the liquids' measured tensions to the calculated surface energies. On 46 pairs, changes were 0.73 J/m² off, against 0.84 for predicting none, but changes of substrate alone were no better than predicting none, and Fe, Co and Ni on silica came out about 1 J/m² too low. So the least change is supported only for a change of metal. A single contact angle, fitted to all pairs, does better, at 0.60. Pairs that reacted in the laboratory were left out, though some are allowed here, such as Ti on MgO. The angle was not scored, and the height and the barrier are unchecked. Three pairs that were found later, on Y₂O₃ and BaTiO₃, were missed by 0.4 to 0.6 J/m², and leave those figures nearly as they are. Only 16 of the listed crystals were compared, so the rest are unchecked, as are films of Sb, Bi and compounds.", "properties": {"work of adhesion": {"bar": "missed, with an error in a change of 0.73 J/m² where at most 0.45 was allowed, and 73% of signs right where 80% were needed", "least_change_taken_as_resolved": "0.8 J/m²"}}, "failed": {"a work of adhesion's change between two substrates": "an error in a change of 0.68 J/m², against a bar of 0.45 and 0.60 for predicting no change"}}, "warnings": ["There is no Hubbard U, and no spin unless the metal is a magnet, so electrons that pass to the oxide's cations are poorly described.", "The film is perfectly ordered, and none of its elements is let gather at a face. Its contact angle is only formal."], "caution": "Some of these results are doubtful; see the notes after them.", "work_of_adhesion_J_per_m2": 0.81, "work_to_part_J_per_m2": 0.81, "work_to_part_before_sides_relax_J_per_m2": 1.31, "work_to_part_by_PET_MAD_J_per_m2": null, "given_back_as_sides_relax_J_per_m2": null, "contact_angle_degrees": 120, "metal_surface_energy_J_per_m2": 1.63, "ceramic_surface_energy_mean_of_both_faces_J_per_m2": 1.48, "first_layer_above_highest_ceramic_atom_angstrom": 1.67, "first_layer_to_nearest_ceramic_atom": {"Au–O": {"least_angstrom": 2.96, "mean_angstrom": 3.08, "film_atoms": 5, "film_atoms_near_the_least": 5, "near_means_within_angstrom": 0.35}, "Au–Li": {"least_angstrom": 2.79, "mean_angstrom": 3.26, "film_atoms": 5, "film_atoms_near_the_least": 2, "near_means_within_angstrom": 0.35}, "Au–Ta": {"least_angstrom": 2.86, "mean_angstrom": 3.34, "film_atoms": 5, "film_atoms_near_the_least": 2, "near_means_within_angstrom": 0.35}, "Cu–O": {"least_angstrom": 1.96, "mean_angstrom": 2.42, "film_atoms": 15, "film_atoms_near_the_least": 9, "near_means_within_angstrom": 0.35}, "Cu–Li": {"least_angstrom": 2.85, "mean_angstrom": 3.3, "film_atoms": 15, "film_atoms_near_the_least": 6, "near_means_within_angstrom": 0.35}, "Cu–Ta": {"least_angstrom": 3.05, "mean_angstrom": 3.35, "film_atoms": 15, "film_atoms_near_the_least": 11, "near_means_within_angstrom": 0.35}}, "in_the_top_angstrom_of_a_cell_of_the_bare_face": "3 O, 2 Li and 1 Ta, for the reconstruction under the film", "area_angstrom2": 121.9, "film_principal_strains": [0.0429, -0.0221], "angle_as_laid_between_film_shortest_in_plane_bond_and_face_shortest_repeat_degrees": 0.0, "k_mesh": [5, 1, 1], "electron_barrier_with_HSE06_edges_eV": 1.35, "ceramic_HSE06_gap_on_its_mesh_eV": 5.5, "barrier_range_over_the_middle_atoms_eV": 0.72, "barrier_definition": "The bulk's HSE06 conduction edge, lined up on the electrostatic potential at the slab's middle atoms, less the slab's r²SCAN+rVV10 Fermi level. The range is the span of those atoms' line-ups. That span is between single sites of a thin, relaxed slab, and isn't the mean's error. In 173 test designs the innermost atoms alone moved the mean by at most about 0.25 eV.", "crystals": ["LiTaO₃ is indexed in R3c, with a = 5.116 Å, c = 13.763 Å, as DFT relaxed it. It started from the Crystallography Open Database's entry 2101846, which PET-MAD relaxed first.", "Cu₃Au is indexed in Pm-3m, with a = 3.716 Å, as DFT relaxed it. It started from the Crystallography Open Database's entry 9013496, which PET-MAD relaxed first."], "structure_relaxed_by_PET_MAD": {"cell_angstrom": [[0.481, 5.435, 0.0], [-22.438, 0.0, 0.0], [0.0, 0.0, 29.788]], "elements": ["O", "O", "O", "O", "O", "O", "O", "O", "O", "Li", "Li", "Li", "Li", "Li", "Li", "Ta", "Ta", "Ta", "Ta", "Ta", "Ta", "O", "O", "O", "O", "O", "O", "O", "O", "O", "O", "O", "O", "O", "O", "O", "O", "O", "O", "Li", "Li", "Li", "Li", "Li", "Li", "Ta", "Ta", "Ta", "Ta", "Ta", "Ta", "O", "O", "O", "O", "O", "O", "O", "O", "O", "O", "O", "O", "O", "O", "O", "O", "O", "O", "Li", "Li", "Li", "Li", "Li", "Li", "Ta", "Ta", "Ta", "Ta", "Ta", "Ta", "O", "O", "O", "O", "O", "O", "O", "O", "O", "O", "O", "O", "O", "O", "O", "O", "O", "O", "Li", "Li", "Li", "Li", "Li", "Li", "Ta", "Ta", "Ta", "Ta", "Ta", "Ta", "O", "O", "O", "O", "O", "O", "O", "O", "O", "Cu", "Cu", "Cu", "Cu", "Cu", "Cu", "Cu", "Cu", "Cu", "Cu", "Cu", "Cu", "Cu", "Cu", "Cu", "Au", "Au", "Au", "Au", "Au", "Cu", "Cu", "Cu", "Cu", "Cu", "Cu", "Cu", "Cu", "Cu", "Cu", "Cu", "Cu", "Cu", "Cu", "Cu", "Au", "Au", "Au", "Au", "Au", "Cu", "Cu", "Cu", "Cu", "Cu", "Cu", "Cu", "Cu", "Cu", "Cu", "Cu", "Cu", "Cu", "Cu", "Cu", "Au", "Au", "Au", "Au", "Au", "Cu", "Cu", "Cu", "Cu", "Cu", "Cu", "Cu", "Cu", "Cu", "Cu", "Cu", "Cu", "Cu", "Cu", "Cu", "Au", "Au", "Au", "Au", "Au"], "positions_angstrom": [[-5.466, 0.146, 5.868], [-12.945, 0.146, 5.868], [-20.424, 0.146, 5.868], [-0.092, 4.885, 6.548], [-7.571, 4.885, 6.548], [-15.05, 4.885, 6.548], [-7.205, 2.365, 6.185], [-14.685, 2.365, 6.185], [-22.164, 2.365, 6.185], [-21.18, 3.917, 5.5], [-6.221, 3.917, 5.5], [-13.7, 3.917, 5.5], [-3.553, 5.169, 7.16], [-11.033, 5.169, 7.16], [-18.512, 5.169, 7.16], [-0.966, 3.341, 7.436], [-8.445, 3.341, 7.436], [-15.924, 3.341, 7.436], [-6.665, 0.72, 7.097], [-14.144, 0.72, 7.097], [-21.624, 0.72, 7.097], [-2.742, 3.482, 7.128], [-10.221, 3.482, 7.128], [-17.7, 3.482, 7.128], [-5.316, 4.712, 8.332], [-12.796, 4.712, 8.332], [-20.275, 4.712, 8.332], [-0.912, 1.531, 8.319], [-8.391, 1.531, 8.319], [-15.87, 1.531, 8.319], [-0.644, 4.174, 9.078], [-8.123, 4.174, 9.078], [-15.602, 4.174, 9.078], [-5.748, 1.802, 8.541], [-13.227, 1.802, 8.541], [-20.706, 1.802, 8.541], [-3.409, 0.478, 9.152], [-10.888, 0.478, 9.152], [-18.368, 0.478, 9.152], [-4.297, 3.025, 8.436], [-11.776, 3.025, 8.436], [-19.255, 3.025, 8.436], [-22.118, 2.681, 9.97], [-7.16, 2.681, 9.97], [-14.639, 2.681, 9.97], [-5.335, 0.293, 9.916], [-12.814, 0.293, 9.916], [-20.294, 0.293, 9.916], [-1.669, 0.529, 9.919], [-9.148, 0.529, 9.919], [-16.628, 0.529, 9.919], [-7.137, 0.518, 10.551], [-14.617, 0.518, 10.551], [-22.096, 0.518, 10.551], [-1.796, 2.178, 10.812], [-9.275, 2.178, 10.812], [-16.754, 2.178, 10.812], [-4.462, 4.134, 10.891], [-11.937, 4.143, 10.907], [-19.405, 4.144, 10.9], [-4.679, 1.403, 11.485], [-12.158, 1.413, 11.478], [-19.637, 1.419, 11.478], [-1.576, 4.934, 11.56], [-9.068, 4.935, 11.561], [-16.526, 4.932, 11.575], [-6.894, 3.219, 11.828], [-14.379, 3.194, 11.893], [-21.861, 3.201, 11.849], [-21.983, 5.453, 12.379], [-6.97, 5.393, 12.324], [-14.455, 5.448, 12.385], [-3.27, 5.376, 12.442], [-10.78, 5.38, 12.46], [-18.243, 5.392, 12.47], [-1.362, 3.21, 12.48], [-8.831, 3.221, 12.448], [-16.335, 3.206, 12.478], [-5.072, 2.98, 12.427], [-12.539, 2.986, 12.443], [-20.038, 2.998, 12.423], [-3.184, 3.261, 13.094], [-10.627, 3.231, 13.105], [-18.137, 3.262, 13.115], [-5.364, 4.892, 13.293], [-12.788, 4.887, 13.342], [-20.331, 4.91, 13.316], [-0.958, 1.468, 13.391], [-8.364, 1.426, 13.31], [-15.966, 1.453, 13.411], [-0.732, 4.199, 14.081], [-8.183, 4.16, 14.066], [-15.706, 4.141, 14.137], [-5.517, 2.212, 14.174], [-12.901, 2.203, 14.185], [-20.437, 2.228, 14.166], [-3.449, 0.52, 14.384], [-10.867, 0.479, 14.429], [-18.407, 0.466, 14.433], [-3.509, 2.87, 15.028], [-10.921, 2.846, 15.069], [-18.508, 2.839, 15.072], [-22.181, 2.805, 15.122], [-7.208, 2.913, 15.203], [-14.584, 2.795, 15.127], [-5.373, 0.265, 14.872], [-12.803, 0.262, 14.939], [-20.351, 0.291, 14.903], [-1.602, 0.581, 14.957], [-8.98, 0.579, 14.843], [-16.527, 0.524, 14.956], [-7.145, 0.456, 15.67], [-14.598, 0.634, 15.54], [-22.127, 0.645, 15.635], [-1.91, 2.204, 15.841], [-9.226, 2.147, 15.833], [-16.95, 1.99, 16.066], [-4.412, 4.254, 15.909], [-11.903, 4.232, 16.001], [-19.475, 4.261, 15.958], [-12.891, 7.975, 17.968], [-31.142, 4.731, 17.945], [-21.733, 8.93, 18.02], [-17.512, 5.73, 17.927], [-26.457, 6.808, 17.976], [-15.148, 6.937, 17.889], [-33.018, 9.209, 17.822], [-24.029, 7.918, 17.79], [-19.763, 4.614, 17.89], [-28.8, 5.866, 17.798], [-13.139, 5.437, 17.958], [-30.93, 7.644, 17.816], [-21.905, 6.28, 17.781], [-17.222, 8.493, 17.818], [-26.662, 4.261, 17.851], [-15.408, 4.229, 17.786], [-33.209, 6.449, 17.853], [-24.241, 5.191, 17.767], [-19.59, 7.36, 17.861], [-28.509, 8.551, 17.921], [-14.621, 5.513, 20.012], [-32.346, 7.765, 19.962], [-23.453, 6.592, 19.948], [-18.784, 8.744, 20.0], [-28.137, 4.482, 19.987], [-16.949, 4.395, 19.984], [-12.237, 6.621, 20.042], [-25.767, 5.493, 20.005], [-21.111, 7.632, 20.029], [-30.011, 8.807, 20.025], [-14.376, 8.254, 20.005], [-32.606, 4.998, 20.002], [-23.715, 3.871, 20.009], [-19.024, 6.016, 20.01], [-27.906, 7.14, 20.021], [-16.701, 7.133, 20.018], [-12.51, 3.909, 20.023], [-25.553, 8.237, 19.96], [-21.36, 4.949, 19.994], [-30.268, 6.113, 19.975], [-15.882, 8.451, 22.143], [-34.121, 5.19, 22.143], [-25.242, 4.103, 22.143], [-20.562, 6.277, 22.143], [-29.441, 7.364, 22.143], [-14.023, 4.103, 22.143], [-31.781, 6.277, 22.143], [-22.902, 5.19, 22.143], [-18.222, 7.364, 22.143], [-27.101, 8.451, 22.143], [-16.123, 5.733, 22.143], [-33.88, 7.907, 22.143], [-25.002, 6.82, 22.143], [-20.322, 8.994, 22.143], [-29.682, 4.646, 22.143], [-13.783, 6.82, 22.143], [-31.54, 8.994, 22.143], [-22.662, 7.907, 22.143], [-18.463, 4.646, 22.143], [-27.342, 5.733, 22.143], [-12.922, 8.088, 24.288], [-31.162, 4.828, 24.288], [-21.801, 9.176, 24.288], [-17.602, 5.914, 24.288], [-26.481, 7.002, 24.288], [-15.262, 7.002, 24.288], [-33.02, 9.176, 24.288], [-24.141, 8.088, 24.288], [-19.943, 4.828, 24.288], [-28.822, 5.915, 24.288], [-13.163, 5.371, 24.288], [-30.921, 7.545, 24.288], [-22.042, 6.458, 24.288], [-17.362, 8.632, 24.288], [-26.722, 4.284, 24.288], [-15.503, 4.284, 24.288], [-33.261, 6.458, 24.288], [-24.382, 5.371, 24.288], [-19.702, 7.545, 24.288], [-28.581, 8.632, 24.288]]}, "structure_relaxed_by_DFT": {"cell_angstrom": [[0.481, 5.435, 0.0], [-22.438, 0.0, 0.0], [0.0, 0.0, 29.788]], "elements": ["O", "O", "O", "O", "O", "O", "O", "O", "O", "Li", "Li", "Li", "Li", "Li", "Li", "Ta", "Ta", "Ta", "Ta", "Ta", "Ta", "O", "O", "O", "O", "O", "O", "O", "O", "O", "O", "O", "O", "O", "O", "O", "O", "O", "O", "Li", "Li", "Li", "Li", "Li", "Li", "Ta", "Ta", "Ta", "Ta", "Ta", "Ta", "O", "O", "O", "O", "O", "O", "O", "O", "O", "O", "O", "O", "O", "O", "O", "O", "O", "O", "Li", "Li", "Li", "Li", "Li", "Li", "Ta", "Ta", "Ta", "Ta", "Ta", "Ta", "O", "O", "O", "O", "O", "O", "O", "O", "O", "O", "O", "O", "O", "O", "O", "O", "O", "O", "Li", "Li", "Li", "Li", "Li", "Li", "Ta", "Ta", "Ta", "Ta", "Ta", "Ta", "O", "O", "O", "O", "O", "O", "O", "O", "O", "Cu", "Cu", "Cu", "Cu", "Cu", "Cu", "Cu", "Cu", "Cu", "Cu", "Cu", "Cu", "Cu", "Cu", "Cu", "Au", "Au", "Au", "Au", "Au", "Cu", "Cu", "Cu", "Cu", "Cu", "Cu", "Cu", "Cu", "Cu", "Cu", "Cu", "Cu", "Cu", "Cu", "Cu", "Au", "Au", "Au", "Au", "Au", "Cu", "Cu", "Cu", "Cu", "Cu", "Cu", "Cu", "Cu", "Cu", "Cu", "Cu", "Cu", "Cu", "Cu", "Cu", "Au", "Au", "Au", "Au", "Au", "Cu", "Cu", "Cu", "Cu", "Cu", "Cu", "Cu", "Cu", "Cu", "Cu", "Cu", "Cu", "Cu", "Cu", "Cu", "Au", "Au", "Au", "Au", "Au"], "positions_angstrom": [[-5.466, 0.146, 5.868], [-12.945, 0.146, 5.868], [-20.424, 0.146, 5.868], [-0.092, 4.885, 6.548], [-7.571, 4.885, 6.548], [-15.05, 4.885, 6.548], [-7.205, 2.365, 6.185], [-14.685, 2.365, 6.185], [-22.164, 2.365, 6.185], [-21.18, 3.917, 5.5], [-6.221, 3.917, 5.5], [-13.7, 3.917, 5.5], [-3.553, 5.169, 7.16], [-11.033, 5.169, 7.16], [-18.512, 5.169, 7.16], [-0.966, 3.341, 7.436], [-8.445, 3.341, 7.436], [-15.924, 3.341, 7.436], [-6.665, 0.72, 7.097], [-14.144, 0.72, 7.097], [-21.624, 0.72, 7.097], [-2.742, 3.482, 7.128], [-10.221, 3.482, 7.128], [-17.7, 3.482, 7.128], [-5.316, 4.712, 8.332], [-12.796, 4.712, 8.332], [-20.275, 4.712, 8.332], [-0.912, 1.531, 8.319], [-8.391, 1.531, 8.319], [-15.87, 1.531, 8.319], [-0.644, 4.174, 9.078], [-8.123, 4.174, 9.078], [-15.602, 4.174, 9.078], [-5.748, 1.802, 8.541], [-13.227, 1.802, 8.541], [-20.706, 1.802, 8.541], [-3.409, 0.478, 9.152], [-10.888, 0.478, 9.152], [-18.368, 0.478, 9.152], [-4.297, 3.025, 8.436], [-11.776, 3.025, 8.436], [-19.255, 3.025, 8.436], [-22.118, 2.681, 9.97], [-7.16, 2.681, 9.97], [-14.639, 2.681, 9.97], [-5.335, 0.293, 9.916], [-12.814, 0.293, 9.916], [-20.294, 0.293, 9.916], [-1.669, 0.529, 9.919], [-9.148, 0.529, 9.919], [-16.628, 0.529, 9.919], [-7.137, 0.518, 10.551], [-14.617, 0.518, 10.551], [-22.096, 0.518, 10.551], [-1.796, 2.178, 10.812], [-9.275, 2.178, 10.812], [-16.754, 2.178, 10.812], [-4.456, 4.124, 10.844], [-11.922, 4.129, 10.854], [-19.391, 4.13, 10.851], [-4.672, 1.409, 11.456], [-12.148, 1.415, 11.448], [-19.632, 1.425, 11.453], [-1.577, 4.937, 11.534], [-9.062, 4.932, 11.537], [-16.519, 4.927, 11.552], [-6.895, 3.222, 11.795], [-14.378, 3.194, 11.853], [-21.856, 3.22, 11.814], [-22.002, 5.452, 12.409], [-6.99, 5.413, 12.365], [-14.483, 5.449, 12.406], [-3.273, 5.383, 12.448], [-10.77, 5.379, 12.458], [-18.224, 5.403, 12.476], [-1.356, 3.193, 12.485], [-8.822, 3.204, 12.463], [-16.325, 3.177, 12.493], [-5.082, 2.99, 12.412], [-12.544, 2.998, 12.417], [-20.043, 3.016, 12.404], [-3.186, 3.27, 13.065], [-10.631, 3.255, 13.075], [-18.137, 3.273, 13.093], [-5.335, 4.9, 13.269], [-12.779, 4.89, 13.303], [-20.297, 4.918, 13.283], [-0.943, 1.49, 13.38], [-8.394, 1.434, 13.329], [-15.978, 1.453, 13.413], [-0.716, 4.244, 14.023], [-8.156, 4.194, 14.015], [-15.675, 4.154, 14.093], [-5.522, 2.19, 14.107], [-12.883, 2.188, 14.116], [-20.433, 2.216, 14.114], [-3.449, 0.534, 14.404], [-10.878, 0.458, 14.432], [-18.393, 0.46, 14.448], [-3.54, 2.78, 14.956], [-10.99, 2.793, 15.004], [-18.549, 2.775, 15.024], [-22.206, 2.818, 15.05], [-7.212, 2.877, 15.116], [-14.52, 2.834, 15.09], [-5.354, 0.229, 14.896], [-12.8, 0.235, 14.942], [-20.336, 0.279, 14.906], [-1.603, 0.597, 15.004], [-9.008, 0.587, 14.912], [-16.52, 0.505, 15.01], [-7.138, 0.495, 15.626], [-14.576, 0.712, 15.5], [-22.121, 0.646, 15.594], [-1.863, 2.289, 15.744], [-9.216, 2.242, 15.735], [-16.972, 1.98, 16.078], [-4.479, 4.14, 15.821], [-12.041, 4.131, 15.924], [-19.523, 4.203, 15.892], [-12.891, 8.038, 17.835], [-31.154, 4.787, 17.781], [-21.735, 8.98, 17.894], [-17.541, 5.775, 17.789], [-26.454, 6.847, 17.822], [-15.156, 7.02, 17.789], [-33.005, 9.245, 17.701], [-24.018, 7.945, 17.694], [-19.786, 4.644, 17.801], [-28.785, 5.908, 17.703], [-13.168, 5.502, 17.862], [-30.947, 7.669, 17.71], [-21.926, 6.345, 17.699], [-17.25, 8.58, 17.724], [-26.68, 4.316, 17.754], [-15.439, 4.302, 17.624], [-33.245, 6.469, 17.669], [-24.254, 5.216, 17.652], [-19.596, 7.374, 17.718], [-28.524, 8.582, 17.816], [-14.641, 5.544, 19.882], [-32.376, 7.784, 19.823], [-23.473, 6.615, 19.834], [-18.802, 8.763, 19.873], [-28.158, 4.51, 19.866], [-16.957, 4.426, 19.847], [-12.237, 6.659, 19.897], [-25.781, 5.515, 19.868], [-21.129, 7.659, 19.88], [-30.039, 8.838, 19.877], [-14.389, 8.293, 19.853], [-32.623, 5.032, 19.856], [-23.738, 3.893, 19.879], [-19.038, 6.044, 19.873], [-27.921, 7.154, 19.883], [-16.718, 7.164, 19.879], [-12.523, 3.949, 19.881], [-25.577, 8.258, 19.824], [-21.379, 4.972, 19.872], [-30.291, 6.14, 19.838], [-15.874, 8.477, 21.985], [-34.113, 5.216, 21.985], [-25.234, 4.129, 21.985], [-20.554, 6.303, 21.985], [-29.433, 7.39, 21.985], [-14.015, 4.129, 21.985], [-31.773, 6.303, 21.985], [-22.894, 5.216, 21.985], [-18.214, 7.39, 21.985], [-27.092, 8.477, 21.985], [-16.114, 5.76, 21.985], [-33.872, 7.934, 21.985], [-24.993, 6.847, 21.985], [-20.313, 9.021, 21.985], [-29.673, 4.673, 21.985], [-13.774, 6.847, 21.985], [-31.532, 9.021, 21.985], [-22.653, 7.934, 21.985], [-18.454, 4.673, 21.985], [-27.333, 5.76, 21.985], [-12.914, 8.115, 24.13], [-31.153, 4.854, 24.13], [-21.793, 9.202, 24.13], [-17.594, 5.941, 24.13], [-26.473, 7.028, 24.13], [-15.254, 7.028, 24.13], [-33.012, 9.202, 24.13], [-24.133, 8.115, 24.13], [-19.934, 4.854, 24.13], [-28.813, 5.941, 24.13], [-13.155, 5.398, 24.13], [-30.912, 7.572, 24.13], [-22.034, 6.484, 24.13], [-17.353, 8.658, 24.13], [-26.714, 4.31, 24.13], [-15.495, 4.311, 24.13], [-33.252, 6.484, 24.13], [-24.374, 5.398, 24.13], [-19.693, 7.572, 24.13], [-28.572, 8.658, 24.13]]}, "notes_on_the_results": {"warnings": ["The film lies on a reconstruction that, when bare, is 0.21 J/m² above the other. The work to part assumes that the face has time to rebuild as it's bared, and would be 1.02 J/m² if it hadn't. A film that is laid cold may stay on the lower reconstruction, where it takes 0.49 J/m² to part.", "The face's reconstructions come from short searches, so the film or the bare face may prefer yet another."], "why_null": "work_to_part_by_PET_MAD_J_per_m2 and given_back_as_sides_relax_J_per_m2 weren't calculated for the slabs that give the work to part."}, "run_times": ["search of a film's placings with PET-MAD (200 atoms): 417 s on 16 vCPUs (AMD EPYC).", "r²SCAN+rVV10 relaxation of a slab, 5 runs (80 to 200 atoms): 132 to 1,504 s each on 16 vCPUs (AMD EPYC, Intel Xeon).", "r²SCAN+rVV10 single point of a bare slab, 2 runs (120 atoms): 77 to 148 s each on 16 vCPUs (Intel Xeon).", "r²SCAN+rVV10 single point of a bare film in the DFT code, 2 runs (80 atoms): 110 to 171 s each on 16 vCPUs (Intel Xeon).", "r²SCAN+rVV10 single point of a joined cell, 2 runs (200 atoms): 178 to 374 s each on 16 vCPUs (AMD EPYC, Intel Xeon).", "r²SCAN+rVV10 single point of a crystal (10 atoms): 14 s on 16 vCPUs (Intel Xeon).", "HSE06 single point of a crystal (10 atoms): 11 s on 16 vCPUs (AMD EPYC).", "search of a film's placings with PET-MAD (200 atoms): 284 s on 16 vCPUs (AMD EPYC).", "r²SCAN+rVV10 relaxation of a joined cell (200 atoms): 1,017 s on 16 vCPUs (Intel Xeon).", "r²SCAN+rVV10 relaxation of a bare slab, 2 runs (120 atoms): 433 to 881 s each on 16 vCPUs (Intel Xeon).", "r²SCAN+rVV10 relaxation of a bare film in the DFT code, 2 runs (80 atoms): 497 to 1,272 s each on 16 vCPUs (Intel Xeon)."]}